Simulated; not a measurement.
{"formula": "CoNiAs4", "space_group": "P2/m", "property": "electric field gradients and quadrupole couplings", "method": {"name": "r²SCAN", "program": "our DFT code", "known_error": "In our tests on 74 crystals, 83 quadrupole couplings of various elements lay typically 10% from the measured ones, and within 25% four times in five, though small ones can be far off."}, "notes": ["The gradients are for atoms at rest. Vzz is the tensor's principal value of largest size. A coupling is the size of eQVzz/h, for the isotope's tabulated quadrupole moment Q (Stone, IAEA, INDC(NDS)-0833, 2021). A site's number counts its element's sites in the structure's order.", "The gradient at Ni is less sure than the known error says. In our repeats of gradients over 0.3 × 10²¹ V/m² that passed our other checks, our DFT code's and VASP's sizes differed by over a quarter at 17 of 48 sites of Ni and 12 of 44 of Ir, against 4% of all others.", "The remaining notes are on the crystal's structure and ground state.", "r²SCAN puts the magnetic metals Cr, Fe and Co too low in energy beside many of their compounds, so one that has been made can seem unstable, most of all where that element is among its competing phases."], "caution": "Some of these results are doubtful; see the notes after them.", "structure": {"cell": {"a": 4.881, "b": 3.36, "c": 5.794, "beta": 90.1}, "sites": [["Co", "1a", 0, 0, 0], ["Ni", "1h", 0.5, 0.5, 0.5], ["As", "2m", 0.1927, 0, 0.3645], ["As", "2n", 0.3006, 0.5, 0.8715]], "relaxed_in": "r²SCAN", "starting_structure": "a calculated one from the Materials Project"}, "values": {"sites": {"Co": {"Vzz_1e21_V_per_m2": -2.19, "asymmetry": 0.64, "isotope": "59Co", "quadrupole_coupling_size_MHz": 22.2, "highest_NQR_line_MHz": 4.55}, "Ni": {"Vzz_1e21_V_per_m2": -2.66, "asymmetry": 0.05, "isotope": "61Ni", "quadrupole_coupling_size_MHz": 10.4, "highest_NQR_line_MHz": 5.21}, "As1": {"Vzz_1e21_V_per_m2": -12.1, "asymmetry": 0.1, "Vzz_axis": "towards a neighbouring Co", "isotope": "75As", "quadrupole_coupling_size_MHz": 91.0, "highest_NQR_line_MHz": 45.6}, "As2": {"Vzz_1e21_V_per_m2": -7.94, "asymmetry": 0.88, "Vzz_axis": "at 48° to its shortest bond (to Co)", "isotope": "75As", "quadrupole_coupling_size_MHz": 59.7, "highest_NQR_line_MHz": 33.5}}}, "ground_state": {"method": "r²SCAN", "program": "our DFT code", "energy_above_hull_meV_per_atom": 14, "magnetic_order": "none"}, "notes_on_the_results": {"notes": ["By Löwdin's projections, As1's p orbital along the axis of Vzz holds 1.26 electrons, and the two across it 1.10 each on average; As2's p orbital along the axis of Vzz holds 1.24 electrons, and the two across it 1.11 each on average. These counts move charge from anions to cations, so they compare only between sites with like neighbours, and to about 0.03 electron. In our tests an imbalance of under 0.2 electron followed the gradient poorly.", "At Co and Ni, a coarser mesh of k-points may change the gradient by up to a quarter, or by 0.04 × 10²¹ V/m² where it is small.", "Where the asymmetry is near 1, Vzz's sign and axis say little."]}, "run_times": {"this_property": ["Our DFT code, r²SCAN single point with electric field gradients, 2 runs (6 atoms): 24 s (1,960 k-points) and 43 s (4,032 k-points) on 16 vCPUs (AMD EPYC).", "Our DFT code, r²SCAN single point (6 atoms, 924 k-points): 44 s on 4 vCPUs (AMD EPYC).", "Together these used 21 vCPU-minutes."]}}